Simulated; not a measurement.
{"film": "Mo", "face": "Mo(321)", "precursor": "MoO2(acac)2", "co_reactants": ["HCOOH"], "abbreviations": {"Hacac": "acetylacetone (enol), C5H8O2", "acac": "acetylacetonate, C5H7O2"}, "about": "A calculated cycle of thermal atomic layer deposition (ALD), in growth on one face of the film itself, so it says nothing of nucleation on another material. Its values are calculated, and use a measurement only where they say so. The precursor and the process may never have been tried, and volatility wasn't calculated. * marks an adsorbed species, (g) a gas and (s) a solid. Formulas show which atoms are joined, and no multiple bonds.", "caveat": "In rev-vdW-DF2's tests of this slab with Cl, CO and an adatom, a finer k-mesh than the energies' moved an energy of adsorption by up to 0.02 eV (0.9%), a wider cell (where the site was the same) by 0.010 eV (0.5%), and more held layers by 0.007 eV (0.4%), where the percentages are of those energies' mean size.", "series": ["Thermal ALD on Mo(321) with HCOOH, in which the metal's precursor changes", "Thermal ALD on Mo(321) from MoO2(acac)2, in which the co-reactant changes", "Thermal ALD from MoO2(acac)2 and HCOOH, in which the film or its face changes"], "conditions": "MoO2(acac)2 at 10 Pa for 2 s, then HCOOH at 100 Pa for 10 s, each followed by 5 s in vacuum.", "method": {"slab": "The slab was cut from the crystal at rev-vdW-DF2's lattice (a = 3.149 Å), and is 8.2 Å thick, with its lowest 45% of atoms held. It has narrow (110) terraces, between close-packed steps.", "dft": "Plane-wave PAW DFT in our DFT code. Each adsorbed fragment and each step was calculated alone on a slab about 11 to 14 Å wide. Learned potentials proposed poses and paths, and rev-vdW-DF2 gave the structures and the adsorbates' harmonic vibrations. r²SCAN+rVV10, optB88-vdW and RPBE are single points on those. optB88-vdW is close kin to rev-vdW-DF2, so their agreement shows little. RPBE has no dispersion, and can leave a molecule unbound on those structures, which acts as a false barrier to its landing, so its kinetics means little for bulky precursors.", "network": "The steps were listed by rule: the loss of each ligand, the scissions of small fragments, chosen transfers of H and of ligands, and the ways to volatile products. A step outside that list may be faster. A metal complex or silane that any of our cycles doses is taken only in the pose in which it lands, even where a step makes it on the face. Some have a form that is lower by 0.2 to about 2 eV, so such a step can be far too slow. A larger ligand breaks down only by the one or two routes that a rough search with the learned potential PET-MAD found easiest, and takes H in one order. That choice matters: for one Ru precursor, adding other cycles' carbon fragments cut the growth 7 to 600 times, and the precursor's own deposition thousands of times.", "rates": "Harmonic transition-state theory, on the adsorbates' own modes less a saddle's lowest, with those under 50 cm⁻¹ raised to that, and ideal gases with their full entropy. There's no tunnelling, and equivalent paths count once. Diffusion and a molecule's landing in its adsorbed state are assumed to have no barrier. An atom joins or leaves a solid, with no barrier, as a bare adatom. On a flat face a lone one usually lies well above the solid, so the last ligand may leave more easily at a real step or island. A metal atom can also do so with one of the face's O, as at a kink, and in a further run with one halogen. Either can give etching, which may or may not be real. Where DFT's layers of a compound film's own elements, or of Al or Zn, gather into islands, atoms also pass straight between those and the solids, which can speed etching as well as growth, though a step's values are a lone adatom's. Other atoms first have to leave theirs.", "simulation": "Our own mean-field rate equations, with 15 sites a nm² and nothing fitted to measurements, ran from the clean face for up to 100 cycles. Residues can go on building up for thousands, so even a growth that isn't marked as still changing may later fall, or stop. By-products never return, one with a metal, Si or B but no C or H leaves no faster than its vapour pressure in that functional allows (where it isn't also a reactant, and the calculated solids and 100 Pa of O2 can make it up; RPBE's is often many powers of ten above the others', and can give false etching), and the face keeps its structure. In a cycle, residues stay on top and block the face, and a solid that their chemical potentials favour is only noted. The precursor was also run by itself, on the steps that all its cycles on this face share, and once more with its metal's carbides, nitrides, oxides and phosphides free to grow and one atomic layer of the film within reach. Any carbon of its own can also become graphite, with no barrier, in a third such run, and in no other. In those three its own O, and its N except on a nitride, are crowded as its other fragments are. No other solid has a surface of its own, so the model can miss the growth of an oxide that ends a real window. The cycles ended sooner only where they repeated exactly, or were very slow to integrate. Any others are marked as still changing if their deposit varied by over 5% plus 0.005 atoms a nm² in the last 30, unless they swing. A swing's mean can depend on the time steps. Bare foreign adatoms that are under 1e-20 a site name no solid, unless the face also holds islands of them, or bare carbon chains.", "crowding": "A fragment's binding weakens as in DFT's layers of it, or of one with the same two or more atoms other than H, and steeply beyond the densest, which a small cell can make too sharp for a large ligand. Any other, and NH3, is raised by the layer's spreading pressure times its van der Waals footprint, and if it's volatile by at most its binding. Any attraction in DFT's layers is left out, unless single atoms gather into islands. A gas with a calculated vapour pressure counts as volatile above 1e-4 Pa, a sharp switch that can itself start or stop the growth. Only this cycle's own layers lend their curves, so another cycle on this face may crowd the same fragment differently. A molecule that may lie on top of the layer takes almost no room, so one that evaporates slowly can pile up past a layer. A metal complex's saddle is raised as its reactants are, and any other by the mean of its two sides. There are no hydrogen bonds between unlike species, so NH3 and H2O are hindered too much. In 5678 of our rev-vdW-DF2 calculations of a fragment or a saddle in a layer of another, made after this rule was chosen, the mean rise was 0.52 eV, and 0.80 eV by this rule, whose mean error was 0.50 eV (77% of the rises' mean size). 40% of those layers were of O, CO, Cl or F, and 75% on pure metals. A full layer can jam, since a step's products need their whole size in it, which can give a false lack of growth. Growth can be very sensitive to those sizes: making one residue 7% smaller cut one cycle's a hundredfold, and giving fragments that differ only in H their own sizes, in place of one, moved some onsets by over 200 K, in several functionals alike. The model also assumes that H crowds only H, that bare metal atoms crowd only each other, that a co-reactant's own O, N, halogen, Si, B, Al or Zn species crowd only each other (but for O beside a halide or oxide precursor), and that all the rest crowd each other. In DFT's layers those groups do crowd each other. The assumption stands in for a real layer's defects and for reactions on top of it, so the groups' amounts can add up to more than a real face holds. One further run has a single group. Where a layer was calculated in two cells, and its lone fragment binds more strongly in the wider one than in the narrower, that gain is left out, as is any smaller repulsion."}, "checks_against_measurements": ["This model missed our pass mark against published processes (70% of each outcome right, and temperatures within 50 K, better than guessing their median and 75% in order). So did an earlier version, whose cases guided its changes. It ran at its own doses, on flat faces, and is fitted to no case, but wasn't built blind to any. Growth counted, self-limited or not, at any temperature that the paper tried, unless one foreign solid stayed favoured. The figures are rev-vdW-DF2's. Its new cases are too few for a pass. Of 6 processes that grew the metal, it grew it in 3, but all of those are just old cases with one more dose. In 6 that grew an oxide or a nitride, it grew no metal, but nothing else either. For 7 precursors, its temperatures of decomposition were a mean 219 K from the published ones (42% of the absolute temperature; +162 K with its sign), or 120 K (23%; +40 K) if their carbon can become graphite, against 85 K for guessing their median. Many of the published ones are only upper bounds, and one is disputed. On the old cases, which are no test of the changes, it grew the metal in 19 of the 24 that did (RPBE in 4, and rev-vdW-DF2 in 2 if every adsorbate crowds every other), and wrongly in 3 of the 11 that didn't. It was off by 78 K (16%; +58 K) in 18 lowest reported temperatures of growth, against 47 K for guessing, and by 267 K (50%; +255 K) in 8 of decomposition, or 126 K (24%; +37 K) with graphite, against 86 K. Temperatures outside 50 to 650 °C count as those ends, and without graphite 9 of the 15 precursors didn't decompose below 650 °C. Most of the processes that grew the metal burn the ligands of Ru, Rh or Ir, and none confirms the model's growth from a chloride, or of a silicide or an aluminide.", "Against the tabulated enthalpies of 26 whole reactions of 12 precursors (halides, carbonyls and RuO₄), for each molecule of precursor, the mean absolute error was 1.57 eV (47% of the mean size) in rev-vdW-DF2, 1.59 (47%) in r²SCAN+rVV10, 1.94 (57%) in optB88-vdW and 1.76 (52%) in RPBE. Every one was too far uphill in every method, so the methods' spread doesn't show this error. VASP repeated three of them in all but RPBE, and was a further 0.05 to 0.36 eV uphill (2% to 13% of the error). In rev-vdW-DF2, 93 differences between them of over 0.3 eV (5.1 on average) were 15% off, and 95% had the right sign. So rev-vdW-DF2 missed our pass mark (0.5 eV and 15%). For 3 that burn two precursors' ligands, the mean absolute error was 5.53 eV (8.9% of the mean size) in rev-vdW-DF2, 4.46 (7.1%) in r²SCAN+rVV10, 5.67 (9.1%) in optB88-vdW and 4.88 (7.8%) in RPBE. So rev-vdW-DF2 missed our pass mark (the same).", "Against 15 barriers of small molecules on Ru, Rh, Ir and NiAl, derived from measurements (three are those of functionals that match molecular beams, one of them RPBE), the mean absolute error was 0.41 eV (46% of the mean size) in rev-vdW-DF2, 0.50 (55%) in r²SCAN+rVV10, 0.35 (39%) in optB88-vdW and 0.16 (18%) in RPBE. On average rev-vdW-DF2 put the 7 from the gas 0.56 eV (77%) too low, the 5 splittings on the surface 0.29 eV (31%) too low and the 3 recombinations 0.28 eV (22%) too high. In rev-vdW-DF2, 29 differences between them of over 0.2 eV (0.87 on average) were 58% off, and 86% had the right sign. So rev-vdW-DF2 missed our pass mark (0.2 eV and 25%, with differences under 50% off and 85% right in sign). RPBE met it. Trends between faces are barely tested. No measured case had a halogen, a precursor or a large ligand, or was on Mo or a silicide.", "Against 9 binding energies of H, O and small molecules on Ru, Rh and Ir, derived from measurements, the mean absolute error was 0.33 eV (29% of the mean size) in rev-vdW-DF2, 0.49 (43%) in r²SCAN+rVV10, 0.33 (29%) in optB88-vdW and 0.29 (25%) in RPBE. In rev-vdW-DF2, all of them were too strong. RPBE's error is mostly that of NH₃ and two alkanes, which it binds too weakly or not at all. In rev-vdW-DF2, 7 differences between them of over 0.2 eV (0.61 on average) were 25% off, and 100% had the right sign. So rev-vdW-DF2 missed our pass mark (0.2 eV and 25%, with differences under 50% off and 85% right in sign). Trends between faces are barely tested. No measured case had a halogen, a precursor or a large ligand, or was on Mo or a compound."], "this_network": {"fragments": 94, "steps": {"with a saddle": 180, "with no saddle on their lowest proposed path": 5, "with an estimated top": 5}, "layers": 12}, "how_steps_are_given": "Each functional's list is the reaction energy and the barrier (electronic, in eV), and log10 of the rate constant per second at 200, 300 and 400 °C. All are for the bare face, and count from reactants that lie apart, so crowding changes them. A rate is the constant times each reactant's coverage, and a landing's is for one site at its dose's pressure. The bonds and the prefactor are rev-vdW-DF2's, and the prefactor goes with the electronic barrier at 300 °C. The lists of fastest steps rank only scissions, chosen transfers and desorption, and not additions or most other reverse steps, which may be faster.", "cycle": {"simulation": "rev-vdW-DF2's at 400 °C", "outcome": "no growth of Mo, with solid MoO2 favoured", "route": "A closed route for one unit of film, which doesn't run at any useful rate. It's pieced together from the commonest steps in any of that simulation's cycles, with a preference for taking up a co-reactant and for ordinary by-products.", "net": {"reaction": "MoO2(acac)2(g) + 4 HCOOH(g) → Mo(s) + 11 HCHO(g) + 3 CO(g)", "electronic energy, and free energy at 200, 300 and 400 °C with each gas at 1 bar, in eV": {"rev-vdW-DF2": [15.82, 7.8, 6.37, 4.95], "r²SCAN+rVV10": [17.14, 9.12, 7.69, 6.27], "optB88-vdW": [15.53, 7.52, 6.09, 4.67], "RPBE": [13.41, 5.39, 3.96, 2.54]}, "agreement": "The functionals agree on the sign at 300 °C, where they differ by up to 3.73 eV, or 62% of its mean size.", "by_other_methods": {"about": "Enthalpy at 298 K, partly from measurement. The gases and the solid's free atoms are in each method, in Gaussians, with rev-vdW-DF2's vibrations. The atoms condense by their elements' measured enthalpies of sublimation (CRC Handbook, 2000), and a compound forms from its elements in rev-vdW-DF2. It has no spin–orbit coupling, whose lowering of a heavy atom would put deposition further downhill. No rate or simulation uses it. Against the tabulated enthalpies of 12 reductions of gaseous halides and oxides by H₂, the mean absolute error was 0.46 eV (20% of the mean size) in ωB97M-V, 0.55 (23%) in ωB97M(2) and 0.35 (15%) in CCSD(T). So ωB97M-V missed our pass mark (0.5 eV and 15%). On the 26 reactions by which the slabs' methods were checked, the mean absolute error was 0.72 eV (21% of the mean size) in ωB97M-V, 0.85 (25%) in ωB97M(2) and 0.32 (9.4%) in CCSD(T). On the 3 that burn ligands, the mean absolute error was 1.68 eV (2.7% of the mean size) in ωB97M-V, 1.68 (2.7%) in ωB97M(2) and 0.32 (2.1%) in CCSD(T) (on the 1 that gave a value). No scored case had Rh or Ir.", "enthalpy_at_25_°C_eV": {"CCSD(T)": 12.08, "ωB97M-V": 12.16, "ωB97M(2)": 12.92}}}, "doses": [{"dose": "MoO2(acac)2", "sum": "MoO2(acac)2(g) → Mo(s) + 3 CO(g) + C2* + 5 C* + 14 H* + 3 O*", "steps": [{"step": "MoO2(acac)2(g) → MoO2(acac)2*", "rev-vdW-DF2": [-7.17, 0.0, 3.7, 3.6, 3.6], "r²SCAN+rVV10": [-8.0, 0.0, 3.7, 3.6, 3.6], "optB88-vdW": [-6.97, 0.0, 3.7, 3.6, 3.6], "RPBE": [-3.54, 0.0, 3.7, 3.6, 3.6]}, {"step": "MoO2(acac)2* → MoO2(acac)* + acac*", "note": "Its lowest proposed path had no saddle. Any further barrier is the height of a pose on that path over the lowest one.", "rev-vdW-DF2": [-1.91, 7.7, 8.7, 9.4], "r²SCAN+rVV10": [-2.15, 0.55, 6.6, 7.8, 8.7], "optB88-vdW": [-1.71, 0.23, 10.0, 10.6, 11.1], "RPBE": [-1.48, 0.0, 13.0, 13.1, 13.1], "log10_prefactor": 12.6}, {"step": "MoO2(acac)* → MoO(acac)* + O*", "rev-vdW-DF2": [-0.87, 0.28, 9.9, 10.5, 10.8], "r²SCAN+rVV10": [-0.92, 0.32, 9.6, 10.2, 10.6], "optB88-vdW": [-0.94, 0.25, 10.2, 10.7, 11.0], "RPBE": [-0.99, 0.11, 11.8, 12.0, 12.1], "bonds_at_the_saddle": "Mo–O 2.62 Å", "log10_prefactor": 13.0}, {"step": "MoO(acac)* → MoO* + acac*", "rev-vdW-DF2": [0.17, 0.67, 6.0, 7.3, 8.2], "r²SCAN+rVV10": [0.23, 0.77, 4.9, 6.4, 7.4], "optB88-vdW": [0.18, 0.54, 7.3, 8.4, 9.2], "RPBE": [-0.06, 0.21, 10.9, 11.4, 11.7], "bonds_at_the_saddle": "Mo–C 3.02 Å", "log10_prefactor": 13.2}, {"step": "acac* → CH3C(O)CHC(CH2)O* + H*", "times": "2", "rev-vdW-DF2": [-0.64, 0.38, 10.0, 10.5, 10.9], "r²SCAN+rVV10": [-0.77, 0.36, 10.1, 10.6, 11.0], "optB88-vdW": [-0.58, 0.42, 9.6, 10.2, 10.6], "RPBE": [-0.47, 0.53, 8.4, 9.2, 9.8], "bonds_at_the_saddle": "C–H 1.46 Å", "log10_prefactor": 13.8}, {"step": "CH3C(O)CHC(CH2)O* → CH2C(O)CHC(CH2)O* + H*", "times": "2", "rev-vdW-DF2": [-0.37, 0.55, 7.9, 8.8, 9.3], "r²SCAN+rVV10": [0.56, 7.8, 8.6, 9.2], "optB88-vdW": [-0.36, 0.6, 7.4, 8.3, 9.0], "RPBE": [-0.2, 0.75, 5.7, 6.9, 7.8], "bonds_at_the_saddle": "C–H 1.46 Å", "log10_prefactor": 13.6}, {"step": "CH2C(O)CHC(CH2)O* → CH2C(O)CHC(CH)O* + H*", "times": "2", "rev-vdW-DF2": [-0.73, 0.47, 9.5, 10.0, 10.5], "r²SCAN+rVV10": [-0.85, 0.46, 9.6, 10.2, 10.6], "optB88-vdW": [-0.66, 0.58, 8.3, 9.1, 9.6], "RPBE": [-0.54, 0.72, 6.8, 7.8, 8.6], "bonds_at_the_saddle": "C–H 1.56 Å", "log10_prefactor": 14.2}, {"step": "CH2C(O)CHC(CH)O* → CH2C(O)CHC(C)O* + H*", "times": "2", "rev-vdW-DF2": [-0.62, 0.3, 10.9, 11.4, 11.7], "r²SCAN+rVV10": [-0.69, 0.31, 10.8, 11.2, 11.5], "optB88-vdW": [-0.65, 0.33, 10.5, 11.0, 11.4], "RPBE": [-0.66, 0.32, 10.7, 11.2, 11.5], "bonds_at_the_saddle": "C–H 1.50 Å", "log10_prefactor": 14.0}, {"step": "CH2C(O)CHC(C)O* → CH2C(O)CC(C)O* + H*", "times": "2", "rev-vdW-DF2": [-0.05, 1.07, 3.6, 5.3, 6.5], "r²SCAN+rVV10": [-0.11, 1.12, 3.1, 4.9, 6.1], "optB88-vdW": [0.12, 1.28, 1.3, 3.4, 4.9], "RPBE": [0.12, 1.29, 1.2, 3.3, 4.8], "bonds_at_the_saddle": "C–H 1.61 Å", "log10_prefactor": 14.7}, {"step": "CH2C(O)CC(C)O* → CHC(O)CC(C)O* + H*", "times": "2", "rev-vdW-DF2": [-0.58, 0.39, 10.1, 10.7, 11.0], "r²SCAN+rVV10": [-0.66, 0.4, 10.0, 10.6, 11.0], "optB88-vdW": [-0.6, 0.44, 9.6, 10.2, 10.7], "RPBE": [-0.62, 0.4, 10.0, 10.5, 10.9], "bonds_at_the_saddle": "C–H 1.54 Å", "log10_prefactor": 14.1}, {"step": "CHC(O)CC(C)O* → CC(O)CC(C)O* + H*", "times": "2", "rev-vdW-DF2": [0.08, 0.91, 5.1, 6.5, 7.5], "r²SCAN+rVV10": [0.01, 0.92, 5.0, 6.4, 7.5], "optB88-vdW": [0.08, 1.01, 4.1, 5.7, 6.8], "RPBE": [0.03, 0.98, 4.4, 6.0, 7.1], "bonds_at_the_saddle": "C–H 1.64 Å", "log10_prefactor": 14.6}, {"step": "CC(O)CC(C)O* → CC(C)O* + CCO*", "times": "2", "rev-vdW-DF2": [-0.15, 1.2, 1.5, 3.7, 5.2], "r²SCAN+rVV10": [-0.18, 1.2, 1.6, 3.7, 5.2], "optB88-vdW": [-0.11, 1.28, 0.7, 2.9, 4.5], "RPBE": [-0.25, 1.19, 1.7, 3.8, 5.3], "bonds_at_the_saddle": "C–C 2.17 Å", "log10_prefactor": 14.2}, {"step": "CC(C)O* → CCO* + C*", "times": "2", "rev-vdW-DF2": [-0.25, 1.03, 3.2, 5.0, 6.3], "r²SCAN+rVV10": [-0.33, 1.06, 2.8, 4.7, 6.1], "optB88-vdW": [-0.31, 1.03, 3.2, 5.0, 6.3], "RPBE": [-0.34, 0.98, 3.7, 5.5, 6.7], "bonds_at_the_saddle": "C–C 2.15 Å", "log10_prefactor": 14.1}, {"step": "CCO* → CO* + C*", "times": "3", "rev-vdW-DF2": [0.04, 0.85, 4.3, 5.8, 6.9], "r²SCAN+rVV10": [0.06, 0.98, 2.9, 4.7, 6.0], "optB88-vdW": [0.04, 0.85, 4.3, 5.8, 6.9], "RPBE": [0.0, 0.85, 4.3, 5.9, 6.9], "bonds_at_the_saddle": "C–C 1.98 Å", "log10_prefactor": 13.3}, {"step": "CCO* → C2* + O*", "rev-vdW-DF2": [-1.62, 0.27, 10.2, 10.7, 11.1], "r²SCAN+rVV10": [-1.78, 0.3, 10.0, 10.5, 10.9], "optB88-vdW": [-1.64, 0.26, 10.4, 10.8, 11.1], "RPBE": [-1.56, 0.29, 10.0, 10.5, 10.9], "bonds_at_the_saddle": "C–O 1.71 Å", "log10_prefactor": 13.1}, {"step": "CO* → CO(g)", "times": "3", "rev-vdW-DF2": [2.23, 2.23, -7.3, -3.2, -0.4], "r²SCAN+rVV10": [2.42, 2.42, -9.3, -4.9, -1.8], "optB88-vdW": [2.12, 2.12, -6.1, -2.3, 0.4], "RPBE": [1.59, 1.59, -0.5, 2.4, 4.4], "log10_prefactor": 16.4}, {"step": "MoO* → Mo(s) + O*, as at a kink, with no saddle by assumption", "reaction_energy_eV": {"rev-vdW-DF2": -0.34, "r²SCAN+rVV10": -0.37, "optB88-vdW": -0.3, "RPBE": -0.28}}]}, {"dose": "HCOOH", "sum": "4 HCOOH(g) + C2* + 5 C* + 14 H* + 3 O* → 11 HCHO(g)", "steps": [{"step": "HCOOH(g) → HCOOH*", "times": "4", "rev-vdW-DF2": [-1.76, 0.0, 5.1, 5.0, 5.0], "r²SCAN+rVV10": [-2.05, 0.0, 5.1, 5.0, 5.0], "optB88-vdW": [-1.76, 0.0, 5.1, 5.0, 5.0], "RPBE": [-1.07, 0.0, 5.1, 5.0, 5.0]}, {"step": "C2* → 2 C*", "rev-vdW-DF2": [0.3, 1.63, -3.6, -0.7, 1.4], "r²SCAN+rVV10": [0.34, 1.74, -4.8, -1.6, 0.6], "optB88-vdW": [0.32, 1.66, -3.9, -0.9, 1.2], "RPBE": [0.36, 1.64, -3.7, -0.7, 1.4], "bonds_at_the_saddle": "C–C 1.97 Å", "log10_prefactor": 13.6}, {"step": "C* + H* → CH*", "times": "7", "rev-vdW-DF2": [0.18, 0.94, 3.4, 5.2, 6.4], "r²SCAN+rVV10": [0.26, 1.04, 2.5, 4.4, 5.7], "optB88-vdW": [0.19, 0.99, 3.0, 4.8, 6.1], "RPBE": [0.2, 0.96, 3.2, 5.0, 6.2], "bonds_at_the_saddle": "C–H 1.55 Å", "log10_prefactor": 13.5}, {"step": "HCOOH* + O* → HCOO* + OH*", "times": "4", "rev-vdW-DF2": [-0.62, 0.16, 11.6, 11.7, 11.7], "r²SCAN+rVV10": [-0.64, 0.24, 10.7, 10.9, 11.1], "optB88-vdW": [-0.71, 0.17, 11.4, 11.6, 11.6], "RPBE": [-0.82, 0.4, 9.0, 9.6, 9.9], "bonds_at_the_saddle": "O–H 1.26 Å, H–O 1.20 Å", "log10_prefactor": 13.1}, {"step": "HCOO* → HCO* + O*", "times": "4", "rev-vdW-DF2": [-1.2, 0.37, 9.1, 9.7, 10.1], "r²SCAN+rVV10": [-1.34, 0.39, 8.9, 9.5, 10.0], "optB88-vdW": [-1.14, 0.42, 8.7, 9.3, 9.8], "RPBE": [-0.81, 0.86, 3.9, 5.4, 6.4], "bonds_at_the_saddle": "O–C 1.73 Å", "log10_prefactor": 13.0}, {"step": "OH* → H* + O*", "times": "4", "rev-vdW-DF2": [-0.78, 0.82, 5.7, 7.0, 7.9], "r²SCAN+rVV10": [-0.85, 0.89, 4.9, 6.3, 7.3], "optB88-vdW": [-0.78, 0.89, 5.0, 6.4, 7.3], "RPBE": [-0.66, 1.02, 3.6, 5.2, 6.3], "bonds_at_the_saddle": "O–H 1.29 Å", "log10_prefactor": 14.1}, {"step": "CH* + O* → HCO*", "times": "7", "rev-vdW-DF2": [1.6, 1.83, -6.8, -3.3, -0.9], "r²SCAN+rVV10": [1.7, 1.96, -8.2, -4.5, -1.9], "optB88-vdW": [1.57, 1.78, -6.3, -2.9, -0.6], "RPBE": [1.45, 1.68, -5.3, -2.1, 0.1], "bonds_at_the_saddle": "C–O 1.80 Å", "log10_prefactor": 12.7}, {"step": "HCO* + H* → HCHO*", "times": "11", "rev-vdW-DF2": [0.39, 0.89, 3.6, 5.3, 6.4], "r²SCAN+rVV10": [0.98, 2.6, 4.4, 5.7], "optB88-vdW": [0.4, 0.92, 3.2, 4.9, 6.2], "RPBE": [0.41, 0.92, 3.2, 5.0, 6.2], "bonds_at_the_saddle": "C–H 1.65 Å", "log10_prefactor": 13.1}, {"step": "HCHO* → HCHO(g)", "times": "11", "rev-vdW-DF2": [2.52, 2.52, -9.2, -4.6, -1.4], "r²SCAN+rVV10": [2.84, 2.84, -12.5, -7.4, -3.8], "optB88-vdW": [2.46, 2.46, -8.5, -4.0, -0.9], "RPBE": [1.75, 1.75, -1.0, 2.2, 4.4], "log10_prefactor": 17.6}]}]}, "competing_reactions": {"fastest_steps_of_each_reactant_and_ligand": {"MoO2(acac)2*": [{"step": "MoO2(acac)2* → MoO(acac)2* + O*", "rev-vdW-DF2": [-1.41, 0.14, 10.9, 11.1, 11.3], "r²SCAN+rVV10": [-1.65, 0.14, 10.8, 11.1, 11.3], "optB88-vdW": [-1.26, 0.15, 10.8, 11.0, 11.2], "RPBE": [-0.81, 0.15, 10.7, 11.0, 11.2], "bonds_at_the_saddle": "Mo–O 3.33 Å", "log10_prefactor": 12.3}, {"step": "MoO2(acac)2* → MoO2(acac)* + acac*", "values": "as above"}, {"step": "MoO2(acac)2* → MoO2(CH3C(O)CHC(CH2)O)(acac)* + H*", "rev-vdW-DF2": [-1.48, 0.59, 7.7, 8.6, 9.3], "r²SCAN+rVV10": [-1.71, 0.5, 8.6, 9.4, 9.9], "optB88-vdW": [-1.28, 0.62, 7.3, 8.3, 9.1], "RPBE": [-0.7, 0.42, 9.5, 10.1, 10.6], "bonds_at_the_saddle": "C–H 1.40 Å", "log10_prefactor": 13.8}, {"step": "MoO2(acac)2* → MoO2(acac)2(g)", "rev-vdW-DF2": [7.17, 7.17, -55.4, -41.9, -32.5], "r²SCAN+rVV10": [8.0, 8.0, -64.3, -49.3, -38.8], "optB88-vdW": [6.97, 6.97, -53.3, -40.2, -31.0], "RPBE": [3.54, 3.54, -16.8, -10.0, -5.3], "log10_prefactor": 21.1}], "HCOOH*": [{"step": "HCOOH* + O* → HCOO* + OH*", "values": "as above"}, {"step": "HCOOH* → HCO* + OH*", "rev-vdW-DF2": [-1.83, 0.24, 10.8, 11.1, 11.4], "r²SCAN+rVV10": [-1.98, 0.25, 10.7, 11.0, 11.3], "optB88-vdW": [-1.85, 0.22, 11.0, 11.3, 11.6], "RPBE": [-1.63, 0.52, 7.7, 8.6, 9.3], "bonds_at_the_saddle": "C–O 1.73 Å", "log10_prefactor": 13.2}, {"step": "HCOOH* → COOH* + H*", "rev-vdW-DF2": [-0.6, 0.31, 10.7, 11.1, 11.4], "r²SCAN+rVV10": [-0.69, 0.3, 10.9, 11.2, 11.5], "optB88-vdW": [-0.58, 0.37, 10.1, 10.6, 10.9], "RPBE": [-0.54, 9.2, 9.9, 10.3], "bonds_at_the_saddle": "C–H 1.41 Å", "log10_prefactor": 13.8}, {"step": "HCOOH* → HCOOH(g)", "rev-vdW-DF2": [1.76, 1.76, -1.1, 2.1, 4.2], "r²SCAN+rVV10": [2.05, 2.05, -4.2, -0.5, 2.1], "optB88-vdW": [1.76, 1.76, -1.1, 2.1, 4.2], "RPBE": [1.07, 1.07, 6.3, 8.2, 9.5], "log10_prefactor": 17.5}], "acac*": [{"step": "acac* → CH3C(O)CHC(CH2)O* + H*", "values": "as above"}, {"step": "acac* + HCOOH* → Hacac* + HCOO*", "rev-vdW-DF2": [-0.13, 0.95, 2.7, 4.2, 5.3], "r²SCAN+rVV10": [-0.12, 1.02, 2.0, 3.6, 4.8], "optB88-vdW": [-0.26, 0.97, 2.6, 4.1, 5.2], "RPBE": [-0.47, 1.74, -5.6, -2.6, -0.5], "bonds_at_the_saddle": "O–H 1.44 Å, O–H 1.09 Å", "log10_prefactor": 12.6}, {"step": "acac* + O* → CH3C(O)CHC(CH2)O* + OH*", "rev-vdW-DF2": [0.14, 1.26, 0.3, 2.5, 4.1], "r²SCAN+rVV10": [0.08, 1.33, -0.5, 1.9, 3.6], "optB88-vdW": [0.2, 1.14, 1.6, 3.6, 5.0], "RPBE": [0.19, 1.04, 2.6, 4.4, 5.7], "bonds_at_the_saddle": "C–H 1.46 Å, H–O 1.19 Å", "log10_prefactor": 13.6}]}, "the_precursor_alone": {"about": "One dose and purge of the precursor on the clean face at 400 °C, in rev-vdW-DF2's simulation.", "gases_given_off_less_taken_up_per_nm2": {"H2(g)": 15, "CO(g)": 12, "MoO2(acac)2(g)": -2.1}, "left_on_each_nm2": {"C*": 5.3, "C2*": 1.9, "O*": 0.85}, "one_of_its_routes": "MoO2(acac)2(g) → Mo(s) + 6 CO(g) + 7 H2(g) + 4 C*", "steps": [{"step": "MoO2(acac)2(g) → MoO2(acac)2*", "values": "as above"}, {"step": "MoO2(acac)2* → MoO2(acac)* + acac*", "values": "as above"}, {"step": "MoO2(acac)* → MoO(acac)* + O*", "values": "as above"}, {"step": "MoO(acac)* → MoO* + acac*", "values": "as above"}, {"step": "acac* → CH3C(O)CHC(CH2)O* + H*", "times": "2", "values": "as above"}, {"step": "CH3C(O)CHC(CH2)O* → CH2C(O)CHC(CH2)O* + H*", "times": "2", "values": "as above"}, {"step": "CH2C(O)CHC(CH2)O* → CH2C(O)CHC(CH)O* + H*", "times": "2", "values": "as above"}, {"step": "CH2C(O)CHC(CH)O* → CH2C(O)CHC(C)O* + H*", "times": "2", "values": "as above"}, {"step": "CH2C(O)CHC(C)O* → CH2C(O)CC(C)O* + H*", "times": "2", "values": "as above"}, {"step": "CH2C(O)CC(C)O* → CHC(O)CC(C)O* + H*", "times": "2", "values": "as above"}, {"step": "CHC(O)CC(C)O* → CC(O)CC(C)O* + H*", "times": "2", "values": "as above"}, {"step": "CC(O)CC(C)O* → CC(C)O* + CCO*", "times": "2", "values": "as above"}, {"step": "CC(C)O* → CCO* + C*", "times": "2", "values": "as above"}, {"step": "CCO* → CO* + C*", "times": "4", "values": "as above"}, {"step": "MoO* → Mo(s) + O*, as at a kink, with no saddle by assumption", "values": "as above"}, {"step": "C* + O* → CO*", "times": "2", "rev-vdW-DF2": [1.35, 1.9, -6.9, -3.4, -0.9], "r²SCAN+rVV10": [1.5, 2.06, -8.6, -4.8, -2.1], "optB88-vdW": [1.36, 1.9, -6.9, -3.4, -0.9], "RPBE": [1.21, 1.83, -6.2, -2.8, -0.4], "bonds_at_the_saddle": "C–O 1.81 Å", "log10_prefactor": 13.3}, {"step": "CO* → CO(g)", "times": "6", "values": "as above"}, {"step": "2 H* → H2*", "times": "7", "rev-vdW-DF2": [1.09, 1.13, 1.6, 3.8, 5.3], "r²SCAN+rVV10": [1.22, 1.23, 0.1, 2.6, 4.3], "optB88-vdW": [1.1, 1.15, 1.4, 3.6, 5.1], "RPBE": [1.1, 1.13, 1.5, 3.7, 5.2], "bonds_at_the_saddle": "H–H 1.11 Å", "log10_prefactor": 13.7}, {"step": "H2* → H2(g)", "times": "7", "rev-vdW-DF2": [0.44, 0.44, 10.3, 11.0, 11.5], "r²SCAN+rVV10": [0.57, 0.57, 8.9, 9.9, 10.5], "optB88-vdW": [0.41, 0.41, 10.6, 11.3, 11.8], "RPBE": [0.27, 0.27, 12.1, 12.5, 12.8], "log10_prefactor": 14.9}]}, "by_thermodynamics": {"about": "Each reactant's most favourable overall reaction by itself or with the film, whatever its rate, among the calculated solids and this network's gases, by rev-vdW-DF2's free energy at 300 °C.", "MoO2(acac)2": {"reaction": "22 Mo(s) + MoO2(acac)2(g) → 10 Mo2C(s) + 3 MoO2(s) + 7 H2(g)", "electronic energy, and free energy at 200, 300 and 400 °C with each gas at 1 bar, in eV": {"rev-vdW-DF2": [-9.83, -14.19, -14.71, -15.26], "r²SCAN+rVV10": [-9.15, -13.51, -14.02, -14.58], "optB88-vdW": [-9.86, -14.22, -14.74, -15.29], "RPBE": [-4.79, -9.15, -9.66, -10.22]}, "agreement": "The functionals agree on the sign at 300 °C, where they differ by up to 5.08 eV, or 38% of its mean size."}, "HCOOH": {"reaction": "3 Mo(s) + HCOOH(g) → Mo2C(s) + MoO2(s) + H2(g)", "electronic energy, and free energy at 200, 300 and 400 °C with each gas at 1 bar, in eV": {"rev-vdW-DF2": [-2.92, -2.76, -2.68, -2.61], "r²SCAN+rVV10": [-3.05, -2.89, -2.81, -2.74], "optB88-vdW": [-3.18, -3.03, -2.95, -2.87], "RPBE": [-1.71, -1.56, -1.48, -1.4]}, "agreement": "The functionals agree on the sign at 300 °C, where they differ by up to 1.47 eV, or 59% of its mean size."}}, "decomposition_in_the_gas": {"method": "Single points in Gaussian bases in our DFT code, on PBE0-D3(BJ) structures, for the single steps that a search with the learned potential OrbMol-v2 found likeliest. Saddles have transition-state theory's rates, and bonds that break without one a ceiling, from rejoining at every collision. The rates are for 10 Pa of the vapour in 100 Pa of N2, and are forward ones alone, so less is lost where the products rejoin. Surfaces, chains and routes of several steps aren't counted, and can be far faster. Against 5 measured rates of silanes' and aluminium alkyls' eliminations at high pressure, the rates were off by a mean factor of 18.1 in ωB97M-V, 19.8 in PBE0-D3(BJ) and 86.0 in r²SCAN-D4. As free-energy barriers, in ωB97M-V, 8 differences between them of over 0.2 eV (0.68 on average) were 29% off, and 100% had the right sign. So ωB97M-V missed our pass mark (tenfold, with differences under 50% off and 85% right in sign). No transition metal's rate was checked, nor the slowing at low pressure. These rates aren't in the simulation.", "MoO2(acac)2": {"fastest_at_400_°C": "MoO2(acac)2 → MoO2(CH3C(O)CHC(CH2)O) + Hacac", "log10 of the calculated channels' forward rate per second at 200, 300 and 400 °C": {"ωB97M-V": [-7.6, -4.1, -1.4], "PBE0-D3(BJ)": [-6.2, -2.9, -0.6], "r²SCAN-D4": [-5.9, -2.7, -0.4], "ωB97M(2)": [-8.1, -4.5, -2.0], "CCSD(T)": [-8.0, -4.4, -1.9]}}, "HCOOH": {"fastest_at_400_°C": "HCOOH → H2O + CO", "log10 of the calculated channels' forward rate per second at 200, 300 and 400 °C": {"ωB97M-V": [-18.4, -13.1, -9.4], "PBE0-D3(BJ)": [-18.0, -12.8, -9.1], "r²SCAN-D4": [-16.7, -11.7, -8.2], "ωB97M(2)": [-18.3, -13.0, -9.3], "CCSD(T)": [-18.4, -13.1, -9.3]}}}}, "simulated_growth": {"about": "Simulated every 25 °C. Growth is the metal's atoms a nm² in the last cycle, and counts from 0.15. It's unlimited, as in chemical vapour deposition, if it's over 30 or if a dose of the precursor by itself still deposits over a quarter as much after 200 to 1,900 s of it, on the shared steps, which lack any traps or routes that this cycle's add. That deposit may then still be changing, by tenfold or more. What one reactant deposits otherwise is named at about that share, and etching is a net loss of the metal. Such rates assume an endless supply of gas. Self-limited growth needn't be saturated, since the cycle may clear the residues that stop a reactant by itself. A window is where growth is self-limited, the metal's share of the deposit is within 9 at.% of the film's, the precursor doesn't go on depositing with its residues, and no foreign solid is named. One is named only if it's favoured at the end of every dose (in unlimited growth, of the precursor's), among the elements and the incomplete set of compounds, nearly all binary, that were calculated. The face also has to hold over one atom a nm² of each of its foreign elements, even if only in whole ligands, so a solid may be favoured within a window too. Of several, the one that gains most for each of its atoms is named, though another may be more stable. Where the cycles swing, and no solid passes that test in all of them, one that passes it in over half of them is named. Wherever growth passed those tests as self-limited, up to five cycles were also run with the precursor's dose 100 times as long, and likewise with that of any co-reactant with Al or Zn. The precursor's part of a deposit is its metal, and that co-reactant's is all the rest. Unless that part was then under 4.5 atoms a nm², or under 7.5 times the usual growth, whole runs followed with the dose 10 and 100 times as long, and one that swings gives its mean. A rise from one length to the next is steep if each usual dose's length adds over 0.15 atoms a nm², and over a quarter of the usual growth. Growth doesn't count as self-limited where that part passes 45 atoms a nm² (80 for the precursor on a metal, with a co-reactant of Si or B, or with one of Al or Zn where the precursor alone deposits under 0.15) with or after a steep rise, even if it then levels off. Where the hundredfold dose gave under 45, but over 13.5 and over 22.5 times the usual growth, a dose 1,000 times as long was run too, which counts only if its own rise is steep. All those runs start from the clean face, which a longer dose can poison sooner, so a rise can be missed. The amounts are given up to 400 °C, and not for the further runs. All four functionals put every checked deposition from a halide, a carbonyl or RuO4 too far uphill, by about half of its enthalpy's mean size, so a lack of growth, or etching, may be false even where they agree.", "doubt": "In the model all sites are alike, and each fragment and top has the best place that was found, so on this face every site can act as the step's edge, and the terraces have no paths of their own. As the precursor lands, a ligand already lets go of much of its hold on the metal, so its binding includes that, and its first barriers aren't those of the whole molecule. Whether a search finds such a form is partly chance, and can make similar precursors' binding differ by over 2 eV. The precursor's carbon has no sink in the model's main runs, so any that stays shuts the face, and limits the growth by assumption. A lack of deposition by the precursor alone, or a window's upper end, is therefore no sign that it's stable. In the other limit, if its carbon can also become graphite with no barrier, which may be too easy, the precursor alone first goes on depositing at 500 °C in rev-vdW-DF2. Only bare C atoms and chains become graphite, so any other fragments can jam the face, and delay that by over 100 K. Near or below the simulated amounts of C* and O*, DFT's layers rebuild the face or react, so their saturation is unsure, and a real face may go on reacting.", "rev-vdW-DF2": {"outcomes": {"50 to 250 °C": "no growth of Mo, with solid C favoured", "275 °C": "no growth of Mo", "300 to 650 °C": "no growth of Mo, with solid MoO2 favoured"}, "°C": [100, 150, 200, 250, 300, 350, 400], "Mo in a cycle": [0, 0, 0, 0, 0, 0, 0], "Mo from the precursor alone, with no sink for its carbon": [0, 0, 0, 0, 0.022, 0, 0], "Mo from the precursor alone, if its residues can form solids, and its carbon graphite, with no barrier": [0, 0, 0, 0, 0, 0, 0], "C left in broken ligands by its first dose": [9.3, 8.4, 9.2], "at_400_°C_where_the_cycles_give_no_growth": {"most_limiting_step": "The face is still slowly filling with O, of which the doses remove less than they bring."}}, "r²SCAN+rVV10": {"outcomes": {"50 °C": "no growth of Mo, with solid MoC favoured", "75 to 300 °C": "no growth of Mo, with solid C favoured", "325 to 650 °C": "no growth of Mo, with solid MoO2 favoured"}, "°C": [100, 150, 200, 250, 300, 350, 400], "Mo in a cycle": [0, 0, 0, 0, 0, 0, 0], "Mo from the precursor alone, with no sink for its carbon": [0, 0, 0, 0, 0, 0.015, 0], "Mo from the precursor alone, if its residues can form solids, and its carbon graphite, with no barrier": [0, 0.0065, 0.0052, 0, 0, 0, 0], "C left in broken ligands by its first dose": [10, 8.7], "at_400_°C_where_the_cycles_give_no_growth": {"left_on_each_nm2": {"O*": 15}, "most_limiting_step": "The face is still slowly filling with O, of which the doses remove less than they bring."}}, "optB88-vdW": {"outcomes": {"50 to 250 °C": "no growth of Mo, with solid C favoured", "275 to 650 °C": "no growth of Mo, with solid MoO2 favoured"}, "°C": [100, 150, 200, 250, 300, 350, 400], "Mo in a cycle": [0, 0, 0, 0, 0, 0, 0], "Mo from the precursor alone, with no sink for its carbon": [0, 0, 0, 0, 0.019, 0, 0], "Mo from the precursor alone, if its residues can form solids, and its carbon graphite, with no barrier": [0, 0, 0, 0, 0, 0, 0], "C left in broken ligands by its first dose": [8.2, 8.5], "at_400_°C_where_the_cycles_give_no_growth": {"most_limiting_step": "The face is still slowly filling with O, of which the doses remove less than they bring."}}, "RPBE": {"outcomes": {"50 to 125 °C": "no growth of Mo, with solid Mo2C favoured", "150 to 250 °C": "no growth of Mo, with solid C favoured", "275 to 400 °C": "no growth of Mo, with solid Mo2C favoured", "425 to 475 °C": "no growth of Mo", "500 °C": "self-limited growth", "525 to 575 °C": "no growth of Mo, with solid Mo2C favoured", "600 to 650 °C": "self-limited growth"}, "°C": [100, 150, 200, 250, 300, 350, 400], "Mo in a cycle": [0, 0, 0, 0, 0, 0.014, 0.07], "Mo from the precursor alone, with no sink for its carbon": [0, 0, 0, 0, 0, 0.016, 0], "Mo from the precursor alone, if its residues can form solids, and its carbon graphite, with no barrier": [0, 0, -0.0098, 0, 0, 0, 0.12], "still_changing_in_the_last_cycle": "350 to 375 °C", "C left in broken ligands by its first dose": [8.9, 10, 9.9, 9.8, 7.7, 6.8, 6.1], "at_400_°C_where_the_cycles_give_no_growth": {"left_on_each_nm2": {"MoO2*": 2.8, "C*": 1.8, "O*": 0.78, "C2*": 0.096}}}, "rev-vdW-DF2, if every adsorbate crowds every other": {"50 to 275 °C": "no growth of Mo, with solid C favoured", "300 to 425 °C": "no growth of Mo, with solid MoO2 favoured", "450 to 475 °C": "no growth of Mo, with solid C favoured", "500 to 650 °C": "no growth of Mo, with solid MoO2 favoured"}}, "one_simulated_cycle": {"about": "Cycle 100 of rev-vdW-DF2's simulation at 400 °C, on each nm². Only the largest amounts are given.", "doses": [{"dose": "MoO2(acac)2", "gases_given_off_less_taken_up": {}, "left_after_its_purge": {"O*": 14}}, {"dose": "HCOOH", "gases_given_off_less_taken_up": {"HCOOH(g)": -2.1, "H2(g)": 2.1, "CO2(g)": 2.1}, "left_after_its_purge": {"O*": 14}}]}, "simulated_window_up_to_400_°C": {"rev-vdW-DF2": "none", "r²SCAN+rVV10": "none", "optB88-vdW": "none", "RPBE": "none", "agreement": "No functional has one.", "rev-vdW-DF2, if every adsorbate crowds every other": "none"}}